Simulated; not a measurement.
{"formula": "CuAl2Cr3S8", "space_group": "R3m", "property": "spontaneous polarisation and its reversal", "method": {"name": "r²SCAN, with a search for a non-polar structure from which the Berry phase could be followed, at 0 K", "program": "The DFT code, with our own scripts for that search", "known_error": "The error of these figures isn't known, since our tests against measurement counted no such run."}, "notes": ["References were sought only in the cell of the crystal's magnetic order. An antipolar order that needs a larger cell wasn't tried, and could lie far lower, even below the crystal.", "The search can miss a real ferroelectric, as in our tests it did NaNO₂, which reverses by turning its groups.", "The remaining notes are on the crystal's structure and ground state.", "r²SCAN can choose the wrong magnetic order, or give one to a crystal that really has none."], "caution": "Some of these results are doubtful; see the notes after them.", "values": {"spontaneous_polarisation_μC_per_cm2": null, "switching_barrier_upper_bound_meV_per_atom": null, "polar_well_depth_upper_bound_meV_per_atom": null, "ideal_switching_field_upper_bound_MV_per_cm": null}, "structure": {"cell": {"a": 7.019, "c": 17.247}, "sites": [["Cu", "3a", 0, 0, 0], ["Al", "3a", 0, 0, 0.2509], ["Al", "3a", 0, 0, 0.6333], ["Cr", "9b", 0.1707, 0.8293, 0.4584], ["S", "3a", 0, 0, 0.3826], ["S", "3a", 0, 0, 0.8678], ["S", "9b", 0.1571, 0.8429, 0.713], ["S", "9b", 0.1775, 0.8225, 0.2082]], "relaxed_in": "r²SCAN", "starting_structure": "a calculated one from the Materials Project"}, "ground_state": {"method": "r²SCAN", "program": "dft", "energy_above_hull_meV_per_atom": 0, "magnetic_order": "antiferromagnetic"}, "notes_on_the_results": {"notes": ["Those differ slightly, which adds to the error of any difference between the runs, and can by itself fail a check.", "This run failed a check, so its figures are only in these notes, as calculated, and aren't given as values. The non-polar structure that was found is so distant that, without a firm path to it, it says little of the polar well.", "No polarisation or barrier is given. The reference is a non-polar structure halfway to the reversed crystal, but a point on the way to it came out with no gap, or one under 0.15 eV, which in a magnet may be a failing of the calculation. Each atom is taken straight to a nearby place of its kind in the reversed copy, so routes on which a group turns far, and most on which layers slide, aren't tried.", "Relaxed with its symmetry held, the reference has space group P-1, and came out 110 meV per atom above the crystal.", "With its own axes and origin, it has a = 6.6 Å, b = 6.647 Å, c = 6.923 Å, alpha = 106.59°, beta = 102.86° and gamma = 116.97°, with Cu at 1a (0, 0, 0), Al at 2i (0.2495, 0.719, 0.009), Cr at 1h (0.5, 0.5, 0.5), Cr at 2i (0.2336, 0.7694, 0.4908), S at 2i (0.0318, 0.2812, 0.8344), S at 2i (0.0519, 0.3163, 0.3358), S at 2i (0.4666, 0.2194, 0.6652) and S at 2i (0.4847, 0.1944, 0.1818).", "This reference did relax, but we give no depth for the polar well where a calculation on its route failed or is in doubt.", "The search found only far references, which take a large shear, or a shift of over 1.2 Å for some atom or 0.56 Å as a root mean square. A real crystal may well not switch by so long a route.", "The remaining notes are on the crystal's structure and ground state.", "Without a U, the gap in r²SCAN of a compound with moments on an open d shell can be several times too narrow."]}, "run_times": {"this_property": ["r²SCAN relaxation, 2 runs (28 atoms, spin-polarised): 39 s (24 k-points, 14 steps) and 42 s (60 k-points, 2 steps) on 16 vCPUs (AMD EPYC).", "r²SCAN single point (28 atoms, 90 k-points, spin-polarised): 34 s on 16 vCPUs (AMD EPYC).", "r²SCAN single point with band energies, 2 runs (28 atoms, 90 k-points, spin-polarised): 35 s (bands at 14 k-points) and 69 s (bands at 134 k-points) on 16 vCPUs (AMD EPYC).", "r²SCAN single point with Berry-phase polarisation, 15 runs (28 atoms, 48 k-points, spin-polarised): 24 to 74 s each on 16 vCPUs, summing to 9.8 min.", "r²SCAN single point with Berry-phase polarisation (28 atoms, 48 k-points, spin-polarised): 5.0 min on 16 vCPUs (AMD EPYC).", "r²SCAN single point with Berry-phase polarisation, stopped by an error, 2 runs (28 atoms, 48 k-points, spin-polarised): 1.9 to 2.0 min each on 16 vCPUs (AMD EPYC).", "Together these used 6.0 vCPU-hours."]}}